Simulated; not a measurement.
{"formula": "Mg2Al4Si5O18", "space_group": "Cccm", "property": "point defect", "of": {"defect": "O vacancy", "site": ["O", "16m", 0.0836, 0.0625, 0.1511]}, "method": {"name": "r²SCAN supercell at one k-point, searched from several starting structures in PBEsol, corrected for its size, and set against HSE06's band edges", "program": "VASP 6.6.1, with our DFT code for the band edges and the permittivity, and pydefect 0.10.1 for the correction", "known_error": "Seven anion vacancies' levels were 0.6 eV from measured ones on average; formation energies were 0.5 eV off for Schottky and Frenkel pairs, nearly all in halides, and a like calculation of neutral oxygen vacancies was 0.8 eV off."}, "notes": ["The remaining notes are on the crystal's structure and ground state.", "The gap in r²SCAN is typically 20 to 30% too narrow, by our tests."], "caution": "Some of these results are doubtful; see the notes after them.", "values": {"host_band_gap_eV": 6.72, "stable_charges": [2, 0], "transition_levels": [{"charges": "+2/0", "above_valence_band_eV": 3.0, "below_conduction_band_eV": 3.73}], "formation_energy_with_fermi_level_at_valence_band_top_eV": {"+2": -4.24, "+1": -0.59, "0": 1.76, "-1": 8.61}, "formation_energy_with_fermi_level_in_mid_gap_eV": 1.76, "growth_for_these_energies": {"favours_the_defect": "most", "chemical_potentials_from_elements_at_0_K_eV": {"O": -4.54}, "in_equilibrium_with": ["elemental Si", "solid Al₂SiO₅ from the Materials Project", "solid MgSiO₃ from the Materials Project"]}, "opposite_growth": {"chemical_potentials_from_elements_at_0_K_eV": {"O": -1.1}, "in_equilibrium_with": ["O₂ gas at 1000 K and 1 bar"], "adds_to_formation_energy_eV": 3.44}}, "structure": {"cell": {"a": 9.721, "b": 17.09, "c": 9.37}, "sites": [["Mg", "8h", 0, 0.1624, 0.25], ["Al", "8k", 0.25, 0.25, 0.25], ["Al", "8l", 0.1916, 0.0508, 0], ["Si", "4a", 0, 0, 0.25], ["Si", "8l", 0.0781, 0.3071, 0], ["Si", "8l", 0.2381, 0.6355, 0], ["O", "8l", 0.0797, 0.6648, 0], ["O", "8l", 0.1851, 0.3774, 0], ["O", "8l", 0.2499, 0.5435, 0], ["O", "16m", 0.0836, 0.0625, 0.1511], ["O", "16m", 0.1028, 0.2524, 0.1413], ["O", "16m", 0.189, 0.1737, 0.3584]], "relaxed_in": "r²SCAN", "starting_structure": "a calculated one from the Materials Project"}, "ground_state": {"method": "r²SCAN", "program": "our DFT code", "energy_above_hull_meV_per_atom": 0, "magnetic_order": "none"}, "notes_on_the_results": {"notes": ["Charges from +2 to −2 were calculated, in a supercell of 116 atoms whose images lie 9.7 Å apart. There, at one mean-value k-point, away from Γ, VASP relaxed 16 defect structures with PBEsol, and then, with r²SCAN, the best at each charge that the defect held. A relaxation stops, often at its first step in the second functional, once it is predicted to gain under 4 meV more in the first or 8 meV in the second, and that gain is counted. One that runs out of steps may have up to 50 meV left. The size correction (after Kumagai and Oba) uses a static permittivity of 4.4 to 5.0 by axis. Of three sites it is on the one that is lowest at a charge of +2, by 0.93 and 1.49 eV in PBEsol. Its other charges were started only there, and on another site its levels may differ. Of the six sites that O has, only three were calculated.", "Aligned by the mean electrostatic potential, HSE06's valence-band top lies 0.87 eV below r²SCAN's, and its conduction-band bottom 0.23 eV above r²SCAN's, whose gap is 5.63 eV with the supercell's settings. Unless it is said below, a deep level stays put while those edges move, so its depth changes by that edge's shift.", "The level (+2/0) takes more than one electron at once (negative U), and there the charge +1 lies 0.65 eV higher. No negative state was found to be stable in the gap (though the crossing (0/−1) lies only 0.13 eV inside the conduction band).", "At a charge of +2, one Si atom nearby moves 1.1 Å away from the site, and then has 4 O at 1.60 to 1.76 Å. At a charge of 0, its nearest Si (at first 1.63 Å away) moves about 0.2 Å inwards, and its nearest Al (at first 1.77 Å away) moves about 0.2 Å inwards.", "With the Fermi level at the valence-band top, the formation energy is 16.22 eV at a charge of −2. By these runs that charge is never stable, and in a larger cell the defect may not keep it.", "O₂ is taken as no richer than at 1000 K and 1 bar, and all else is at 0 K. With the Fermi level less than 2.12 eV above the valence-band top its energy is below zero, so it would form until it had pushed the Fermi level back.", "Only the nearest neighbours are listed, so longer bonds may be left out. HSE06 often makes so wide a gap too narrow, by a few tenths of an eV or, in the widest, by over 2 eV, so levels may lie further from one edge or both than is given, and one just inside the true gap may be missed. The edges' error also passes into the formation energies of charged states, and of those with a shallow or localised carrier.", "The remaining notes are on the crystal's structure and ground state.", "Learned potentials relaxed some other structures of this formula and put them higher, and DFT didn't calculate them, so one may still be lower."]}, "run_times": {"this_property": ["Our DFT code, r²SCAN single point (58 atoms, 16 k-points): 33 s on 4 vCPUs (AMD EPYC).", "Our DFT code, HSE06 single point with band energies (58 atoms, 8 k-points, bands at 1 k-point): 2.2 min on 32 vCPUs (AMD EPYC).", "Our DFT code, r²SCAN single point with band energies (58 atoms, 3×3×3 k-mesh, bands at 4 k-points): 15 s on 16 vCPUs (AMD EPYC).", "Our DFT code, r²SCAN DFPT Γ-point phonons, permittivity and Born charges with their ground state (58 atoms, 16 k-points, further k-points of its own for the field's response): 4.8 min on 16 vCPUs (AMD EPYC).", "pydefect, finite-size charge corrections, 16 runs: 2 to 3 s each on 4 vCPUs, summing to 38 s.", "Its runs, timed or not, include those on the perfect crystal, and any on an element, but not those behind its hull of competing phases."]}}